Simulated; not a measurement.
{"formula": "Tl2UGeS4", "space_group": "P2/m", "property": "effective masses", "method": {"name": "r²SCAN+rVV10 without spin–orbit coupling or phonons, as the bare bands' conductivity masses, averaged over each edge's carriers at 300 K", "program": "The DFT code and BoltzTraP2 26.3.1", "known_error": "We have no test on magnets or on f bands, whose masses depend strongly on the functional."}, "notes": ["A carrier's mass is the harmonic mean over directions.", "The distance to the next band is the least at one k-point, among the states within 0.1 eV of the edge.", "The moments are held in their order, which a real crystal may have lost at 300 K. Another order, even of nearly the same energy, can halve or double a heavy mass.", "Values are capped at 50 mₑ. A heavier mass is only rough, and the interpolation's noise can make it far too light.", "In reality an actinide's 5f bands are much changed by spin–orbit coupling and by correlation, which are left out, so the figures for any edge that is made of them are only a rough guide.", "The remaining notes are on the crystal's structure and ground state.", "A partly filled 5f shell has several states in r²SCAN, and a calculation can end in one that is up to 0.1 eV per atom above the lowest, with another gap and another ranking of the magnetic orders.", "The ground state's moments on uranium are the spins alone, without the orbital moments that spin–orbit coupling brings. The real moments on uranium, and their order, may be quite different, or they may vanish.", "r²SCAN puts the filled 5f levels of uranium too high and the empty ones too low, so the real gap may be much wider than r²SCAN's. The ground state leaves out spin–orbit coupling, which may narrow or close its gap.", "r²SCAN+rVV10 can choose the wrong magnetic order, or give one to a crystal that really has none."], "caution": "Some of these results are doubtful; see the notes after them.", "structure": {"cell": {"a": 6.888, "b": 4.029, "c": 7.647, "beta": 107.22}, "sites": [["Tl", "1a", 0, 0, 0], ["Tl", "1e", 0.5, 0.5, 0], ["U", "1f", 0, 0.5, 0.5], ["Ge", "1g", 0.5, 0, 0.5], ["S", "2m", 0.2327, 0, 0.6979], ["S", "2n", 0.2617, 0.5, 0.3053]], "relaxed_in": "r²SCAN+rVV10", "starting_structure": "a calculated one from the Alexandria database"}, "values": {"electron_mass_mₑ": 2.4, "electron_masses_by_direction_mₑ": {"along b": 1.6, "at 9° from the normal to the ab plane": 2.0, "at 9° from a": 8.5}, "electron_density_of_states_mass_mₑ": 2.1, "effective_density_of_conduction_states_at_300_K_per_cm3": 7.8e+19, "distance_to_the_next_conduction_band_of_its_spin_eV": 0.03, "hole_mass_mₑ": 1.7, "hole_masses_by_direction_mₑ": {"along b": 0.56, "along c": "over 50", "normal to the bc plane": "over 50"}, "hole_density_of_states_mass_mₑ": 4.8, "effective_density_of_valence_states_at_300_K_per_cm3": 2.7e+20, "distance_to_the_next_valence_band_of_its_spin_eV": 0.39}, "ground_state": {"method": "r²SCAN+rVV10", "program": "dft", "energy_above_hull_meV_per_atom": 58, "magnetic_order": "antiferromagnetic", "kind_of_order_is_decided_in_this_method": false}, "notes_on_the_results": {"notes": ["Holes: 0.56 mₑ along b, 220 along c and 5700 normal to the bc plane, with a harmonic mean of 1.66. Their density-of-states mass, with all bands and valleys, is 4.82 mₑ. At the edge's own wavevector, the next band of its spin lies 0.47 eV lower. Among the states within 0.1 eV of the edge, that vertical distance falls to about 0.39 eV.", "The gap of these bands, 0.52 eV, is well under HSE06's, 1.48, so their edges may be other states than the real ones, or have other shapes.", "The magnetic cell is twice as large as the crystal's primitive cell. That folds the bands, so the next band can be the same one, brought from another wavevector.", "The remaining notes are on the crystal's structure and ground state.", "The magnetic order is undecided, since the lowest states are too close to rank with confidence.", "The gap depends on the order: in r²SCAN+rVV10 and on the same k-points, another state, with a net moment of 2.0 μB per formula unit, has a gap that is 0.06 eV narrower."]}, "run_times": {"this_property": ["r²SCAN+rVV10 single point with band energies, 6 runs (16 atoms, 100 k-points, spin-polarised): from 16 s (bands at 39 k-points) to 2.2 min (bands at 320 k-points) on 16 vCPUs, summing to 6.8 min.", "BoltzTraP2, band interpolation and Boltzmann transport (16 atoms, 14 bands, 503 irreducible k-points): 18 s on 4 vCPUs (Intel Xeon).", "Together these used 1.8 vCPU-hours."]}}